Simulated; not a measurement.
{"step": "CH2CHCHCH2O* + O* → CH2CHCHCHO* + OH*", "face": "Rh(111)", "about": "Part of a network of reactions for the thermal atomic layer deposition of Rh on itself. The slab was cut from the crystal at rev-vdW-DF2's lattice (a = 3.811 Å), and is 6.6 Å thick, with its lowest 50% of atoms held. In rev-vdW-DF2's tests of this slab with Cl, CO and an adatom, a finer k-mesh than the energies' moved an energy of adsorption by up to 0.01 eV (0.6%), a wider cell (where the site was the same) by 0.04 eV (2.1%), and more held layers by 0.06 eV (3.0%), where the percentages are of those energies' mean size. The clean slab has no moment in rev-vdW-DF2, but r²SCAN+rVV10 has a magnetic state that is 3 meV an atom lower, which isn't used.", "method": "Plane-wave PAW DFT in our DFT code. rev-vdW-DF2 made the structures and vibrations, from starts that learned potentials proposed, and r²SCAN+rVV10, optB88-vdW and RPBE are single points on those structures. optB88-vdW is close kin to rev-vdW-DF2, so their agreement shows little, and RPBE has no dispersion, so it binds large fragments too weakly. A star marks what is adsorbed. Each fragment is alone in its cell on a clean face, where a film that grows is crowded and rough. Energies are electronic, with no zero-point energy unless they say so. The slab is Rh64, with its lowest 32 atoms held, in a cell of 1.01 nm² by 22.5 Å, with a dipole correction. Its k-mesh is 2×2 shifted for structures and 3×3 shifted for energies, which are extrapolated from a Gaussian smearing of 0.2 eV. Each energy had a search for lower electronic states. rev-vdW-DF2's also tested for a magnet, and the other methods have spin only where it found one. Wavenumbers are with the slab held still, so by the reduced mass the stretch of a bond to one of its atoms is too low, by up to about half where that atom is much the lighter. Reactants and products are each at their lowest found, and apart, from runs that aren't among those timed here. Atoms count as bonded within 1.22 times the sum of their covalent radii plus 0.1 Å, and hollows of different stacking aren't told apart.", "search": "The learned potential PET-MAD began 18 scans and 40 guesses with the bonds half made, and refined the lowest, which it also tried at 24 other places. Another learned potential climbed from 32 copies of the lowest tops. DFT tried 3 of the lowest paths, and a lower one may exist. Moves between sites and conformers are taken to be faster than the step. One calculator jumped between all these structures, which is the likely cause of any warning on its trajectory's energy.", "known_errors": ["Against 15 barriers of small molecules on Ru, Rh, Ir and NiAl, derived from measurements (three are those of functionals that match molecular beams, one of them RPBE), the mean absolute error was 0.41 eV (46% of the mean size) in rev-vdW-DF2, 0.50 (55%) in r²SCAN+rVV10, 0.35 (39%) in optB88-vdW and 0.16 (18%) in RPBE. On average rev-vdW-DF2 put the 7 from the gas 0.56 eV (77%) too low, the 5 splittings on the surface 0.29 eV (31%) too low and the 3 recombinations 0.28 eV (22%) too high. In rev-vdW-DF2, 29 differences between them of over 0.2 eV (0.87 on average) were 58% off, and 86% had the right sign. So rev-vdW-DF2 missed our pass mark (0.2 eV and 25%, with differences under 50% off and 85% right in sign). RPBE met it. Trends between faces are barely tested. No measured case had a halogen, a precursor or a large ligand, or was on Mo or a silicide.", "A random 162 steps were searched again on PET-MAD alone, about three times as hard and from another seed. In rev-vdW-DF2 its top was over 0.1 eV lower (about 14% of a typical barrier) in 24, and that much higher in 11. Only 10 of the lower ones were converged saddles that lead to the products, and those were at most 0.5 eV lower.", "As a test of the program alone, VASP made r²SCAN+rVV10 single points on the same structures for 1099 steps of smaller fragments without spin. Its barriers differed from our DFT code's by a mean 0.004 eV (0.6% of their mean size), and by at most 0.03."], "outcome": "On the lowest proposed path DFT couldn't converge this step's saddle, so the barrier is only an estimate, which may be too high or too low. The top is no stationary point: DFT relaxed it with its reacting coordinates held where PET-MAD's path was highest, and with springs on any other bond within the adsorbate that was about to part. ", "reaction_energy_eV": {"rev-vdW-DF2": -0.27, "r²SCAN+rVV10": -0.37, "optB88-vdW": -0.23, "RPBE": -0.24, "range": "0.14 eV, 50% of their mean size (0.14 eV without RPBE)", "signs": "agree"}, "in_rev-vdW-DF2": {"apart": {"CH2CHCHCH2O*": "C to 1 Rh (×3); O to 2 Rh", "O*": "O to 3 Rh", "CH2CHCHCHO*": "C to 1 Rh (×4); O to 1 Rh", "OH*": "O to 3 Rh"}, "at_the_top": {"bonds_to_the_slab_Å": {"C1–Rh(s)": [2.14], "C4–Rh(s)": [2.24], "C6–Rh(s)": [2.13], "C8–Rh(s)": [2.49], "H9–Rh(s)": [1.71], "O11–Rh(s)": [2.06], "O12–Rh(s)": [2.03, 2.05, 2.15]}, "own_bonds_Å": {"C1–C4": 1.45, "C4–C6": 1.44, "C6–C8": 1.49, "C8–O11": 1.32}, "bader_charge_e": -1.0, "bader_charges_e": {"C1": -0.09, "C4": -0.08, "C6": -0.08, "C8": 0.59, "O11": -1.01, "O12": -0.81}, "work_function_eV": {"clean": 5.43, "with_it": 4.77}, "d_band_centre_of_the_bonded_atoms_when_clean_eV": -1.77, "largest_move_of_a_slab_atom_Å": 0.14, "wavenumbers_cm-1": "1372i 76 103 156 239 272 288 311 324 376 405 432 460 502 645 667 703 824 861 886 918 938 996 1124 1162 1187 1238 1289 1385 1421 1587 2808 2920 2966 3021 3045", "structure_Å": "C1 0.00 0.00 2.17; H2 0.00 -1.05 2.51; H3 -0.79 0.60 2.64; C4 1.30 0.64 2.08; H5 1.33 1.74 2.21; C6 2.57 -0.03 2.17; H7 2.61 -1.06 2.55; C8 3.82 0.76 2.31; H9 5.11 -0.05 1.79; H10 4.44 0.48 3.20; O11 3.79 2.06 2.08; O12 6.27 -0.78 1.40; Rh(s) -0.56 0.02 0.10; Rh(s) 2.12 0.02 0.09; Rh(s) 4.77 0.07 0.12; Rh(s) 3.52 2.40 0.07; Rh(s) 6.19 -2.33 0.06; Rh(s) 7.57 0.03 0.07"}}, "run_times": ["a search for a fragment's poses with the learned potential PET-MAD (75 atoms): 972 s on 16 vCPUs (Intel Xeon).", "a search for a step's saddles with the learned potential PET-MAD (76 atoms): 2,465 s on 16 vCPUs (Intel Xeon).", "rev-vdW-DF2 search for a saddle and its ends in our DFT code, with the learned potential PET-MAD choosing the steps, 2 runs (76 atoms): 611 to 4,001 s each on 16 vCPUs (AMD EPYC, Intel Xeon).", "rev-vdW-DF2 relaxation of a slab in our DFT code (64 atoms): 27 s on 16 vCPUs (AMD EPYC).", "rev-vdW-DF2 single point on a slab in our DFT code, with a search for lower electronic states, 3 runs (64 to 76 atoms): 21 to 307 s each on 16 vCPUs (AMD EPYC).", "r²SCAN+rVV10 single point on a slab in our DFT code, with a search for lower electronic states, 2 runs (64 to 76 atoms): 103 to 177 s each on 16 vCPUs (AMD EPYC).", "optB88-vdW single point on a slab in our DFT code, with a search for lower electronic states, 2 runs (64 to 76 atoms): 43 to 56 s each on 16 vCPUs (AMD EPYC).", "RPBE single point on a slab in our DFT code, with a search for lower electronic states, 2 runs (64 to 76 atoms): 26 to 47 s each on 16 vCPUs (AMD EPYC).", "searches for saddles and their ends with a learned potential, and not DFT (76 atoms): 6 s on one shared H100.", "rev-vdW-DF2 force constants of an adsorbate by finite differences in our DFT code, 2 runs (76 atoms): 501 to 619 s each on 16 vCPUs (AMD EPYC, Intel Xeon)."]}